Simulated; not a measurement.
{"formula": "RbRu(NH3)6(ClO4)2Cl2", "space_group": "R-3", "property": "Bader charges", "method": {"name": "r²SCAN+rVV10, with Bader's analysis of the density", "program": "our DFT code", "known_error": "In our tests on over 100 crystals, our DFT code's and VASP's mean charges of an element differed by 0.01 e in the median, and by about 0.3 e at most, in perchlorates, where our DFT code's match a calculation with all the electrons."}, "notes": ["Sites are numbered by element in the order of the structure's list, and are given only where an element's atoms differ by 0.05 e or more.", "A Bader charge is not an oxidation state: in a salt it's usually smaller, and in an alloy it also counts how the atoms share the space.", "Our own script averages the atoms' charges, and gives any maximum of the density on a bond between two like atoms of a non-metal or metalloid to those atoms.", "The remaining notes are on the crystal's structure and ground state.", "Without a U, the gap in r²SCAN+rVV10 of a compound with moments on an open d shell can be several times too narrow.", "r²SCAN+rVV10 can choose the wrong magnetic order, or give one to a crystal that really has none."], "caution": "The crystal's structure or ground state is in some doubt; see the notes after the results.", "values": {"mean_charges_e": {"Rb": 0.91, "Ru": 1.42, "O": -1.07, "N": -1.14, "H": 0.44, "Cl": 1.28}, "charges_of_unlike_sites_e": {"Cl1": -0.77, "Cl2": 3.34}, "mean_basin_volumes_Å3": {"Rb": 26.1, "Ru": 12.8, "O": 16.5, "N": 13.6, "H": 3.3, "Cl": 19.1}}, "structure": {"cell": {"a": 7.05, "c": 27.145}, "sites": [["Rb", "3a", 0, 0, 0], ["Ru", "3b", 0, 0, 0.5], ["O", "6c", 0, 0, 0.3681], ["O", "18f", 0.0853, 0.2216, 0.7034], ["N", "18f", 0.0479, 0.5499, 0.1234], ["H", "18f", -0.0065, 0.683, 0.4447], ["H", "18f", 0.0431, 0.4632, 0.0929], ["H", "18f", 0.0855, 0.5502, 0.8554], ["Cl", "6c", 0, 0, 0.1226], ["Cl", "6c", 0, 0, 0.3148]], "relaxed_in": "r²SCAN+rVV10", "starting_structure": "a measured one from the Crystallography Open Database"}, "ground_state": {"method": "r²SCAN+rVV10", "program": "our DFT code", "energy_above_hull_meV_per_atom": 399, "magnetic_order": "ferromagnetic", "kind_of_order_is_decided_in_this_method": false}, "notes_on_the_results": {"notes": ["The remaining notes are on the crystal's structure and ground state.", "The magnetic order is undecided, since the lowest states are too close to rank with confidence.", "The ground state leaves out spin–orbit coupling, which is strong on Ru, and can change or remove the moments, and with them the order and any gap."]}, "run_times": {"this_property": ["Our DFT code, r²SCAN+rVV10 single point with Bader charges (38 atoms, 128 k-points, spin-polarised): 48 s on 16 vCPUs (AMD EPYC)."]}}